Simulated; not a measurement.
{"molecule": "Ge(Me-amd)2", "what": "The cross section and rate for the ionisation of bis(N,N'-dimethylacetamidinato)germanium by electrons, with its polarisability, in the gas", "formula": "C8H18GeN4", "ligands": {"Me-amd": "N,N'-dimethylacetamidinato"}, "about": "Each species is calculated as one molecule in vacuum, in its lowest form found. Molecules are chosen to fill series, and some have never been made.", "series": ["The ions of M(Me-amd)2, in the gas", "The ions of GeX2, in the gas", "The ions of Ge(OH)₂₋ₙ(Me-amd)ₙ, in the gas"], "method": {"structure": "The lowest form found of the neutral, a singlet, from starts that the learned potential OrbMol-v2 proposed. It was relaxed in ωB97X-D3(BJ), in PySCF.", "cross_section": "The binary-encounter-Bethe (BEB) model of Kim and Rudd (Phys. Rev. A 50, 3954), a formula with no fitted constant, on the binding and kinetic energies of Hartree–Fock orbitals from PySCF 2.15.1. Those are in def2-TZVP. The level with the largest share (94%) of the orbital that ωB97X-D3(BJ)'s ion lacks is moved to ωB97M-V's vertical ionisation energy, as is any that lies above that, and the others keep Hartree–Fock's energies, which are often too deep. The rates depend strongly on those levels, so they're rougher than the peak. It's the total over all the ions that a collision gives, but leaves out excitation followed by autoionisation. Orbitals of like energies are listed together. Atoms beyond Ne have that basis uncontracted, and SBKJC core potentials, after Huo and Kim (Chem. Phys. Lett. 319, 576). Ionisation from those cores is left out.", "on_G₀W₀'s_levels": "The same sum, on ωB97X-D3(BJ)'s orbitals in that basis, with their binding energies from PySCF's G₀W₀ (density-fitted, by analytic continuation), and with no level moved. Each estimates a band of the photoelectron spectrum, without spin–orbit coupling, though beyond about 20 eV a real band often breaks up into satellites. Levels that DFT puts deeper than 40 eV only keep DFT's energies, and are marked so. A level's make-up is Löwdin's, in the free atoms' orbitals.", "dipole_and_polarisability": "ωB97M-V without its VV10 term, in PySCF, with all electrons in x2c-TZVPPall and diffuse functions. The polarisability is the electronic part alone, from the dipole in small static fields."}, "checks_against_measurements": ["On 13 measured peak cross sections of main-group molecules (etchants, CO2 and halides of Si, Ga, Ge and Sn), BEB on Hartree–Fock's levels is off by a mean of 1.54 Å² (20.6%), and it misses the limits that were set beforehand (20% in values, 50% in their differences, and 85% of those with the right sign). Its mean signed error is -9.8%, and its largest is 3.71 Å². Its differences between related molecules are 38% off, and 10 of the 11 that are clearly not zero have the right sign. On those 13, BEB on G₀W₀'s levels is off by 22.7%, and misses the limits too. On 7 more (alcohols, oxides of nitrogen and C2H2), which are too few to judge, the two are off by 12.5% and 20.6%, or 16.1% and 19.5% with a rough value for SiMe4.", "The rates, and the cross sections away from the peak, aren't checked.", "On 240 measured photoelectron bands up to 20 eV, of 50 small closed-shell molecules with no metal (matched in order), G₀W₀ is off by a mean of 0.24 eV (1.6%) and at most 1.0 eV, which passes the limit of 3% that was set beforehand. On 58 measured first bands of closed shells, many with heavy atoms, G₀W₀ is off by a mean of 0.15 eV (1.3%) and at most 0.5 eV, which passes the limit of 3% that was set beforehand. Radicals' aren't checked.", "On 16 measured polarisabilities (of hydrides, halides, three metallocenes and OsO4), ωB97M-V is off by a mean of 0.31 Å³ (3.6%), which passes the limit of 6% that was set beforehand, as do its trends. It had no case like this one, so this counts as unchecked."], "vertical_ionisation_energy_eV": {"ωB97M-V": 7.17, "PBE0-D3(BJ)": 6.93, "r²SCAN-D4": 6.75, "B2GP-PLYP-D3(BJ)": 7.09}, "Hartree–Fock_orbitals_[binding_eV,kinetic_eV,electrons]": [[7.6, 26.7, 2, "moved to the ionisation energy"], [8.5, 44.3, 4], [11.0, 44.7, 4], [12.0, 38.3, 2], [12.7, 34.0, 4], [14.1, 31.2, 2], [14.5, 33.3, 2], [14.5, 39.6, 2], [15.0, 30.6, 6], [15.2, 27.6, 4], [15.6, 27.1, 4], [15.7, 30.8, 2], [16.9, 26.5, 4], [17.5, 33.9, 4], [17.9, 31.6, 2], [18.0, 37.3, 2], [19.0, 42.0, 2], [20.2, 33.7, 2], [23.7, 41.7, 4], [25.9, 37.3, 4], [27.1, 38.2, 4], [31.0, 50.0, 4], [34.3, 48.5, 4], [306.3, 436.0, 16], [422.3, 601.8, 8]], "BEB_cross_section_Å²": {"8 eV": 0.273, "10 eV": 1.43, "12 eV": 2.79, "15 eV": 5.42, "20 eV": 11.9, "30 eV": 21.9, "50 eV": 30.2, "70 eV": 32.1, "100 eV": 31.2, "200 eV": 24.8, "500 eV": 14.5, "1000 eV": 8.8}, "its_peak": {"eV": 74, "Å²": 32.1}, "BEB_rate_coefficient_for_Maxwellian_electrons_m³_per_s": {"kT = 2 eV": {"value": 1.6e-15, "with_the_methods'_highest_and_lowest_ionisation_energies": [1.6e-15, 2e-15]}, "kT = 3 eV": {"value": 9.3e-15, "with_the_methods'_highest_and_lowest_ionisation_energies": [9.3e-15, 1e-14]}, "kT = 5 eV": {"value": 4.9e-14, "with_the_methods'_highest_and_lowest_ionisation_energies": [4.9e-14, 5.1e-14]}, "kT = 10 eV": {"value": 2.3e-13, "with_the_methods'_highest_and_lowest_ionisation_energies": [2.3e-13, 2.3e-13]}}, "on_G₀W₀'s_levels": {"G₀W₀_levels_[binding_eV,kinetic_eV,electrons,make-up]": [[7.3, 31.5, 2, "32% Ge 4p, 28% N 2p"], [7.6, 45.6, 4, "82% N 2p"], [9.8, 45.8, 4, "57% N 2p"], [10.8, 39.5, 2, "47% N 2p, 22% C 2p"], [11.6, 34.3, 4, "38% C 2p, 34% N 2p"], [13.1, 33.8, 2, "53% C 2p, 27% H 1s"], [13.3, 41.0, 2, "49% C 2p, 30% N 2p"], [13.4, 31.4, 2, "46% C 2p, 24% H 1s"], [13.9, 32.2, 4, "54% C 2p, 34% H 1s"], [14.1, 28.7, 6, "58% C 2p, 33% H 1s"], [14.5, 29.0, 6, "57% C 2p, 27% H 1s"], [15.4, 27.2, 4, "55% C 2p"], [15.9, 33.8, 4, "50% C 2p, 25% N 2p"], [16.2, 31.5, 2, "47% C 2p, 26% N 2p"], [16.4, 39.0, 2, "38% C 2p, 29% N 2p"], [16.9, 42.8, 2, "38% C 2p"], [17.7, 32.1, 2, "33% N 2p, 21% C 2p"], [20.9, 43.2, 4, "30% C 2s, 30% H 1s"], [22.7, 38.1, 4, "39% C 2s, 26% H 1s"], [23.5, 39.3, 4, "50% C 2s, 26% H 1s"], [26.2, 50.5, 4, "43% N 2s, 24% C 2p"], [28.8, 49.1, 4, "41% N 2s, 32% C 2s"], [280.2, 435.5, 16, "99% C 1s", "DFT's"], [391.2, 601.3, 8, "100% N 1s", "DFT's"]], "BEB_cross_section_Å²": {"8 eV": 0.332, "10 eV": 1.76, "12 eV": 3.64, "15 eV": 7.27, "20 eV": 15.3, "30 eV": 26.5, "50 eV": 35.4, "70 eV": 37.0, "100 eV": 35.7, "200 eV": 28.0, "500 eV": 16.3, "1000 eV": 9.82}, "its_peak": {"eV": 70, "Å²": 37.0}, "BEB_rate_coefficient_for_Maxwellian_electrons_m³_per_s": {"kT = 2 eV": 2.1e-15, "kT = 3 eV": 1.2e-14, "kT = 5 eV": 6.2e-14, "kT = 10 eV": 2.8e-13}, "agreement": "Its first level, at 7.30 eV, is 2% above ωB97M-V's vertical ionisation energy. Its peak is 15% above that on Hartree–Fock's levels, and its rate at kT = 3 eV is 29% above theirs."}, "in_ωB97M-V": {"dipole_moment_D": 2.37, "mean_polarisability_Å³": 25.2}, "atoms_in_ωB97X-D3(BJ)_Å": "Ge 0.000 0.000 0.000; C 0.260 -3.146 1.592; N 0.584 -1.785 1.238; C 1.111 -0.943 2.092; C 1.581 -1.304 3.476; N 1.126 0.297 1.598; C 1.681 1.461 2.241; H -0.467 -3.218 2.424; H 1.155 -3.730 1.880; H -0.191 -3.647 0.722; H 2.143 -2.249 3.458; H 0.710 -1.449 4.135; H 2.215 -0.520 3.910; H 2.774 1.379 2.386; H 1.218 1.675 3.222; H 1.505 2.328 1.589; C 1.935 -1.740 -1.792; N 1.422 -0.494 -1.284; C 1.713 0.725 -1.743; C 2.554 0.987 -2.964; N 1.127 1.652 -1.026; C 1.109 3.040 -1.423; H 1.479 -2.558 -1.218; H 3.030 -1.825 -1.667; H 1.697 -1.902 -2.859; H 3.135 0.103 -3.258; H 1.902 1.270 -3.807; H 3.243 1.824 -2.784; H 2.124 3.475 -1.479; H 0.546 3.620 -0.676; H 0.620 3.207 -2.402", "run_times": ["ωB97X-D3(BJ) relaxations of a neutral species, with its vibrations, and its single points in four functionals and with spin–orbit coupling, and its ions at that structure, its Hartree–Fock orbitals and its dipole in small fields, in PySCF (31 atoms): 2,842 s on 16 vCPUs (Intel Xeon).", "ωB97X-D3(BJ) single points of a neutral and its cation, with the neutral's Hartree–Fock orbitals and G0W0 levels, in PySCF (31 atoms): 683 s on 16 vCPUs (AMD EPYC)."]}